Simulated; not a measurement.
{"material": "amorphous SiO₂/largely crystalline HfO₂ with an oxide layer of 50% Mo and 50% Tm", "family": "dipole layers between amorphous silica and largely crystalline hafnia", "design": {"dopant": "Mo", "codopant": "Tm", "share": 50}, "added_cations_1e14_per_cm2": {"Mo": 3.63, "Tm": 3.63}, "method": "Learned potentials made this structure. NEP89 quenched the two films, and PET-MAD relaxed them, and then, with every mass set to 25 u, melted the middle of the stack at 5000 K, held it at 3200 K for 4.5 ps, cooled it to 1400 K in 9 ps and then to 100 K, and relaxed it. r²SCAN in our DFT code at 500 eV (PAW, Γ point, dipole correction) then relaxed it for up to 12 steps, towards 0.12 eV/Å. Atoms tagged 0 stayed where the potentials put them, and those tagged 2 moved as one body. The undoped stacks' and crystalline oxides' values were calculated beforehand in our DFT code, with the same PAW files. A threshold shift is the vacuum step of a blank, which is the same stack with a layer of HfO₂, less this stack's. The learned potential is poor for open 4f shells, so it melted Lu in place of Tm, and only the DFT relaxation tells the two apart. There Tm is trivalent, with its 4f electrons held in the core, so their levels are left out of the gap.", "check_against_measurements": "This method missed its check: for six elements, differences between mean shifts were 0.32 V off, where 0.25 was allowed and predicting no change gives 0.44. That supports a large change's direction, and not its size. The other quantities are unchecked. No measured shift was compared for Mo. No measured shift was compared for Tm.", "limits": "There is no silicon channel, gate metal or fixed charge, and the layer was put at the interface by hand. The potentials have no explicit long-range electrostatics. PET-MAD's energies favour large dipoles more than r²SCAN's do, so it probably exaggerates differences between layers. The slab's free faces can set its gap. The melt's height is fixed by an assumed volume for each oxide, which the added thickness mostly repeats.", "note": "This is one small glass. Its step scatters from glass to glass by 0.6 to 1.2 V, depending on the layer, so only the mean of many is a prediction. A state's shares are as our DFT code divides it among the atoms, and another division would give other shares.", "caution": "Some of these results are doubtful; see the notes after them.", "zero_of_the_shifts": "The blank only adds HfO₂ to HfO₂, which should shift nothing, yet its vacuum step lies 0.26 ± 0.05 V from that of the stack with no layer, for an unknown cause. So the zero of these shifts is unsure by about that much, and those from the blank were mostly more negative than the measured ones. This layer's mean shift is negative from the blank and positive from the stack with no layer, so the calculation doesn't show which way it moves a threshold.", "threshold_shift_of_all_cells_V": {"mean": -0.023, "standard_error": 0.073, "cells": 126, "mean_from_the_stack_with_no_layer": 0.239}, "r2SCAN": {"vacuum_step_hafnia_less_silica_eV": -1.248, "slab_gap_eV": 1.465, "highest_filled_state_shares": {"O": 0.94, "Si": 0.03, "Hf": 0.0, "Tm": 0.02, "Mo": 0.0}, "lowest_empty_state_shares": {"O": 0.36, "Si": 0.0, "Hf": 0.04, "Tm": 0.0, "Mo": 0.59}, "threshold_shift_V": 0.794, "largest_force_left_eV_per_angstrom": 0.109, "dopants": {"Mo": {"effective_coordination_number": 4.15, "oxygen_bond_angstrom": 1.798, "share_of_its_oxygens_on_Si": 0.24, "share_of_its_oxygens_on_Hf": 0.47}, "Tm": {"effective_coordination_number": 4.77, "oxygen_bond_angstrom": 2.165, "share_of_its_oxygens_on_Si": 0.6, "share_of_its_oxygens_on_Hf": 0.45}}, "Si_O_Si_bridges": 39, "oxygens_on_one_Si": 18, "O_O_bonds": 0}, "structure_from_the_learned_potentials": {"cell_angstrom": [10.5, 10.5, 30.0], "elements": "O O Si Si Si O O O Si O O Si O O Si O Si O Si Si O O O O O Si O Si O O O O Si O Si Si O O Si O O O O Si O O O O O O Si O O Si O O O O O O Si O Si O Si Si O O O Si Si O O O O O O O Hf O O Hf O Hf O Hf Hf O Hf O Hf Hf O O Hf O O O Hf O O O O O O Hf O O Hf O O Hf O O Hf O Hf O Hf O Hf Hf Hf O Hf O Hf O O O Hf O O O O O O O O O Hf O O Hf Tm Tm Tm O O O O O O O O O O O O O O Tm Mo O O Mo Mo O O Mo", "tags": "11100011100110011011101000011110000000100010011110101111001111101011100022111121112122111221121122212221122111211111211112212211121212112211111211111111111111111111111111", "positions_angstrom": [[4.736, 7.218, 12.543], [9.028, 9.961, 10.912], [2.436, 8.111, 10.145], [5.177, 0.056, 6.747], [10.236, 8.836, 7.133], [8.065, 0.122, 8.446], [7.543, 8.956, 12.726], [0.028, 1.026, 9.521], [7.813, 3.178, 18.91], [1.141, 4.42, 7.527], [4.697, 5.555, 5.567], [2.03, 4.602, 13.123], [6.783, 1.685, 14.787], [2.021, 5.082, 5.162], [1.091, 3.98, 5.96], [4.078, 7.843, 10.055], [7.943, 10.389, 12.011], [6.965, 6.523, 6.71], [9.365, 10.381, 9.408], [5.574, 4.259, 9.51], [1.731, 6.779, 9.424], [5.476, 10.496, 8.31], [8.196, 6.844, 9.104], [4.266, 1.364, 6.348], [8.49, 2.088, 6.718], [3.159, 6.142, 5.692], [2.283, 10.496, 5.377], [4.994, 6.855, 10.942], [2.936, 5.493, 14.199], [2.886, 4.339, 9.195], [7.117, 4.565, 10.004], [9.384, 10.019, 6.337], [2.674, 8.983, 5.89], [4.204, 9.258, 6.468], [2.622, 1.268, 6.36], [8.585, 3.684, 6.374], [8.774, 4.814, 7.554], [2.877, 6.382, 7.28], [1.618, 0.697, 9.379], [6.706, 0.15, 6.141], [2.934, 7.616, 5.009], [1.292, 8.655, 6.722], [3.931, 10.319, 11.691], [8.154, 0.487, 6.868], [1.854, 2.555, 5.782], [4.777, 5.372, 10.44], [0.647, 4.106, 10.334], [7.243, 4.728, 18.764], [5.101, 2.801, 9.826], [9.471, 7.399, 6.94], [2.183, 3.523, 10.399], [7.084, 4.106, 5.783], [1.539, 6.346, 16.384], [8.204, 1.012, 14.75], [5.837, 8.735, 14.791], [6.762, 0.695, 11.412], [10.009, 3.853, 5.528], [5.543, 4.683, 7.93], [3.218, 9.286, 14.036], [2.138, 9.656, 9.61], [7.783, 5.972, 10.391], [6.657, 7.0, 11.082], [2.664, 9.745, 12.444], [2.164, 1.002, 7.92], [10.225, 4.586, 11.618], [2.068, 5.464, 8.343], [9.509, 1.905, 15.263], [2.798, 3.937, 11.857], [2.308, 1.89, 10.291], [8.352, 6.4, 7.573], [6.032, 5.204, 6.457], [10.206, 9.215, 8.714], [9.335, 3.186, 23.347], [1.829, 10.046, 22.728], [9.817, 1.583, 21.395], [0.474, 1.401, 17.449], [5.13, 4.114, 20.263], [4.153, 3.338, 15.395], [3.272, 8.447, 23.176], [2.255, 6.534, 19.175], [1.137, 9.381, 15.867], [6.41, 5.922, 20.626], [9.914, 8.53, 24.991], [5.817, 3.413, 22.104], [1.86, 1.451, 24.653], [3.041, 1.41, 22.99], [8.341, 6.211, 17.781], [5.037, 5.52, 22.237], [9.882, 3.117, 16.962], [4.089, 3.228, 23.143], [8.646, 1.267, 23.142], [0.515, 10.427, 21.138], [1.581, 3.541, 16.672], [6.77, 4.602, 23.887], [5.886, 10.17, 22.131], [3.048, 0.855, 16.126], [9.726, 6.88, 23.106], [7.172, 7.593, 24.918], [5.897, 6.466, 23.966], [9.752, 7.885, 17.476], [9.84, 10.021, 22.852], [1.465, 3.402, 22.853], [1.941, 8.498, 24.807], [6.84, 1.799, 22.576], [3.147, 0.256, 18.961], [0.586, 6.773, 24.566], [1.683, 6.662, 22.868], [1.861, 1.487, 21.21], [5.076, 1.041, 19.358], [10.246, 4.952, 21.437], [1.852, 4.877, 24.876], [6.608, 9.265, 16.705], [9.462, 3.193, 19.09], [10.402, 6.042, 18.962], [8.696, 8.818, 19.825], [5.235, 9.584, 20.03], [8.68, 5.09, 23.108], [5.675, 0.455, 17.387], [0.568, 3.168, 20.899], [7.869, 7.022, 19.645], [0.932, 6.498, 20.915], [2.983, 5.023, 23.167], [0.472, 3.235, 24.547], [10.494, 8.277, 20.811], [8.342, 8.389, 23.513], [9.856, 1.27, 24.835], [3.655, 8.404, 19.375], [7.517, 4.374, 21.396], [7.672, 9.406, 21.3], [7.339, 10.183, 23.511], [3.546, 4.771, 19.344], [9.876, 5.06, 24.888], [4.722, 1.39, 21.332], [5.356, 8.238, 22.729], [7.395, 6.75, 22.412], [1.853, 3.342, 19.282], [3.902, 6.613, 24.228], [4.268, 10.37, 23.414], [1.472, 0.268, 12.773], [1.766, 8.661, 18.226], [2.348, 1.794, 18.021], [4.766, 6.66, 19.504], [2.495, 4.997, 21.114], [0.648, 10.12, 24.441], [5.809, 2.342, 16.478], [5.105, 0.774, 10.186], [0.302, 1.839, 13.411], [8.766, 0.645, 13.245], [7.917, 9.644, 18.177], [9.37, 4.967, 16.612], [1.61, 3.416, 14.155], [8.207, 10.145, 15.671], [9.07, 5.671, 11.29], [10.161, 10.251, 19.337], [2.125, 8.328, 11.742], [7.834, 2.699, 17.288], [7.127, 6.452, 13.969], [0.765, 5.432, 12.585], [4.23, 2.653, 18.195], [3.677, 5.172, 17.194], [6.99, 7.334, 16.937], [9.897, 10.088, 17.199], [2.88, 4.46, 15.773], [6.85, 2.099, 19.605], [2.852, 8.276, 21.143], [0.938, 7.104, 17.809], [6.311, 7.789, 13.381], [9.778, 3.228, 12.314], [4.02, 8.777, 16.862], [2.873, 9.632, 15.762]]}, "structure_after_r2SCAN": {"cell_angstrom": [10.5, 10.5, 30.0], "elements": "O O Si Si Si O O O Si O O Si O O Si O Si O Si Si O O O O O Si O Si O O O O Si O Si Si O O Si O O O O Si O O O O O O Si O O Si O O O O O O Si O Si O Si Si O O O Si Si O O O O O O O Hf O O Hf O Hf O Hf Hf O Hf O Hf Hf O O Hf O O O Hf O O O O O O Hf O O Hf O O Hf O O Hf O Hf O Hf O Hf Hf Hf O Hf O Hf O O O Hf O O O O O O O O O Hf O O Hf Tm Tm Tm O O O O O O O O O O O O O O Tm Mo O O Mo Mo O O Mo", "tags": "11100011100110011011101000011110000000100010011110101111001111101011100022111121112122111221121122212221122111211111211112212211121212112211111211111111111111111111111111", "positions_angstrom": [[4.682, 6.951, 12.531], [8.967, 9.94, 10.928], [2.382, 8.064, 10.123], [5.177, 0.056, 6.747], [10.236, 8.836, 7.133], [8.065, 0.122, 8.446], [7.58, 8.559, 12.696], [0.032, 0.983, 9.569], [7.484, 2.312, 19.15], [1.141, 4.42, 7.527], [4.697, 5.555, 5.567], [1.902, 4.29, 13.309], [6.493, 0.911, 15.04], [2.021, 5.082, 5.162], [1.091, 3.98, 5.96], [4.02, 7.733, 10.088], [7.806, 10.059, 12.04], [6.965, 6.523, 6.71], [9.344, 10.363, 9.427], [5.605, 4.152, 9.474], [1.666, 6.765, 9.376], [5.476, 10.496, 8.31], [8.215, 6.784, 9.13], [4.266, 1.364, 6.348], [8.49, 2.088, 6.718], [3.159, 6.142, 5.692], [2.283, 10.496, 5.377], [4.93, 6.692, 10.919], [2.817, 4.951, 14.516], [2.768, 4.337, 9.297], [7.142, 4.462, 9.969], [9.384, 10.019, 6.337], [2.674, 8.983, 5.89], [4.204, 9.258, 6.468], [2.622, 1.268, 6.36], [8.585, 3.684, 6.374], [8.774, 4.814, 7.554], [2.877, 6.382, 7.28], [1.621, 0.666, 9.377], [6.706, 0.15, 6.141], [2.934, 7.616, 5.009], [1.292, 8.655, 6.722], [3.706, 10.241, 11.8], [8.154, 0.487, 6.868], [1.854, 2.555, 5.782], [4.76, 5.213, 10.412], [0.551, 3.954, 10.502], [6.904, 3.869, 18.978], [5.152, 2.685, 9.77], [9.471, 7.399, 6.94], [2.109, 3.468, 10.494], [7.084, 4.106, 5.783], [1.159, 5.41, 16.619], [7.979, 0.387, 14.945], [5.844, 8.233, 14.795], [6.528, 0.247, 11.484], [10.009, 3.853, 5.528], [5.543, 4.683, 7.93], [3.026, 8.906, 14.004], [2.177, 9.626, 9.576], [7.788, 5.869, 10.386], [6.597, 6.85, 11.055], [2.468, 9.577, 12.513], [2.164, 1.002, 7.92], [10.103, 4.414, 11.768], [2.068, 5.464, 8.343], [9.22, 1.386, 15.423], [2.715, 3.817, 11.981], [2.325, 1.841, 10.303], [8.352, 6.4, 7.573], [6.032, 5.204, 6.457], [10.206, 9.215, 8.714], [8.999, 2.244, 23.586], [1.493, 9.105, 22.967], [9.503, 0.657, 21.645], [0.148, 0.57, 17.642], [4.789, 3.222, 20.498], [3.882, 2.62, 15.576], [2.936, 7.505, 23.415], [1.897, 5.61, 19.452], [0.956, 8.611, 15.999], [6.067, 5.017, 20.871], [9.578, 7.589, 25.23], [5.473, 2.466, 22.313], [1.524, 0.51, 24.892], [2.705, 0.469, 23.229], [7.947, 5.398, 17.983], [4.697, 4.592, 22.476], [9.592, 2.335, 17.234], [3.753, 2.287, 23.381], [8.311, 0.326, 23.381], [0.187, 9.509, 21.377], [1.277, 2.671, 16.741], [6.435, 3.661, 24.126], [5.554, 9.266, 22.368], [2.828, 0.166, 16.297], [9.39, 5.939, 23.344], [6.837, 6.652, 25.157], [5.561, 5.525, 24.205], [9.447, 7.005, 17.724], [9.504, 9.08, 23.09], [1.129, 2.461, 23.092], [1.605, 7.557, 25.045], [6.495, 0.859, 22.828], [2.815, -0.603, 19.101], [0.25, 5.831, 24.805], [1.347, 5.721, 23.107], [1.545, 0.56, 21.432], [4.728, 0.136, 19.567], [9.899, 4.011, 21.694], [1.516, 3.936, 25.115], [6.4, 8.537, 16.803], [9.124, 2.321, 19.379], [10.062, 5.139, 19.214], [8.365, 7.976, 19.998], [4.866, 8.682, 20.26], [8.344, 4.149, 23.346], [5.408, -0.383, 17.61], [0.248, 2.248, 21.116], [7.484, 6.192, 19.847], [0.553, 5.571, 21.166], [2.648, 4.082, 23.406], [0.136, 2.293, 24.786], [10.121, 7.356, 21.046], [8.007, 7.448, 23.752], [9.52, 0.328, 25.074], [3.313, 7.468, 19.645], [7.169, 3.456, 21.622], [7.345, 8.645, 21.442], [7.004, 9.242, 23.75], [3.19, 3.842, 19.577], [9.54, 4.119, 25.126], [4.398, 0.481, 21.556], [5.021, 7.297, 22.968], [7.061, 5.841, 22.637], [1.484, 2.451, 19.441], [3.566, 5.672, 24.467], [3.932, 9.429, 23.653], [1.24, 0.022, 12.938], [1.532, 7.698, 18.394], [2.046, 0.945, 18.145], [4.42, 5.752, 19.747], [2.12, 4.034, 21.352], [0.312, 9.178, 24.68], [5.477, 1.552, 16.716], [4.916, 0.659, 10.219], [-0.051, 1.55, 13.499], [8.504, 0.272, 13.374], [7.688, 8.819, 18.305], [9.028, 4.171, 16.876], [1.406, 3.016, 14.213], [8.094, 9.495, 15.825], [9.024, 5.562, 11.36], [9.913, 9.34, 19.549], [1.956, 8.223, 11.684], [7.537, 1.86, 17.527], [7.107, 5.995, 13.832], [0.636, 5.163, 12.825], [3.91, 1.807, 18.445], [3.311, 4.308, 17.474], [6.686, 6.579, 17.054], [9.702, 9.204, 17.386], [2.584, 3.716, 15.954], [6.491, 1.24, 19.824], [2.509, 7.36, 21.385], [0.603, 6.181, 18.058], [6.326, 7.383, 13.326], [9.552, 3.066, 12.416], [3.814, 8.037, 16.71], [2.657, 8.974, 15.759]]}, "notes_on_the_results": {"known_limit": "Where our DFT code holds a lanthanide's 4f shell in the core, it uses pslibrary's PAW files with an added f projector. That projector was set by agreement with VASP, so a repeat in VASP isn't wholly independent. "}, "run_times": ["melt and quench of 2 cells with the learned potential PET-MAD, 64 runs (170 atoms): 2,460 to 6,256 s each on 4 vCPUs (AMD EPYC, Intel Xeon).", "r²SCAN relaxation in our DFT code, 127 runs (170 atoms): 142 to 1,276 s each on 16 vCPUs (AMD EPYC, Intel Xeon).", "HSE06 single point in our DFT code, 4 runs (170 atoms): 620 to 1,234 s each on 16 vCPUs (AMD EPYC, Intel Xeon)."]}